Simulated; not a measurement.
{"formula": "Ba8RhIr2", "space_group": "C2/m", "property": "electric field gradients and quadrupole couplings", "method": {"name": "r²SCAN+rVV10", "program": "dft", "known_error": "These runs use the DFT code's usual PAW data, as the ground state did."}, "notes": ["The gradients are for atoms at rest. Vzz is the tensor's principal value of largest size. A coupling is the size of eQVzz/h, for the isotope's tabulated quadrupole moment Q (Stone, IAEA, INDC(NDS)-0833, 2021). A site's number counts its element's sites in the structure's order.", "Spin–orbit coupling is left out, which can move the gradients at and beside Ir. In our tests it moved some heavy elements' by next to nothing, and Bi's in Bi₂Se₃ by over half.", "The gradients are those of the magnetic state, whose order, uneven filling of the orbitals or slight distortion can give a site a gradient or an asymmetry that the structure's symmetry forbids. Where it makes a site's atoms differ, the largest is given. An NQR line leaves out the hyperfine field of that order, which would split it."], "caution": "Some of these results are doubtful; see the notes after them.", "structure": {"cell": {"a": 14.428, "b": 9.089, "c": 7.594, "beta": 93.07}, "sites": [["Ba", "4i", 0.1353, 0, 0.2981], ["Ba", "4i", 0.3842, 0, 0.705], ["Ba", "8j", 0.1332, 0.2315, 0.8334], ["Rh", "2a", 0, 0, 0], ["Ir", "4i", 0.2727, 0, 0.9895]], "relaxed_in": "r²SCAN+rVV10", "starting_structure": "a calculated one from the Alexandria database"}, "values": {"sites": {"Ba1": {"Vzz_1e21_V_per_m2": -3.87, "asymmetry": 0.02, "isotope": "137Ba", "quadrupole_coupling_size_MHz": 22.1, "highest_NQR_line_MHz": 11.0}, "Ba2": {"Vzz_1e21_V_per_m2": 1.8, "asymmetry": 0.46, "isotope": "137Ba", "quadrupole_coupling_size_MHz": 10.3, "highest_NQR_line_MHz": 5.3}, "Ba3": {"Vzz_1e21_V_per_m2": -3.01, "asymmetry": 0.6, "isotope": "137Ba", "quadrupole_coupling_size_MHz": 17.2, "highest_NQR_line_MHz": 9.09}, "Rh": {"Vzz_1e21_V_per_m2": 5.15, "asymmetry": 0.34}, "Ir": {"Vzz_1e21_V_per_m2": 8.13, "asymmetry": 0.84, "Vzz_axis": "towards a neighbouring Ba", "isotope": "191Ir", "quadrupole_coupling_size_MHz": 160, "highest_NQR_line_MHz": 89.1}}}, "ground_state": {"method": "r²SCAN+rVV10", "program": "dft", "energy_above_hull_meV_per_atom": 71, "magnetic_order": "ferromagnetic", "kind_of_order_is_decided_in_this_method": false}, "notes_on_the_results": {"notes": ["The gradient at Ir is less sure than the known error says.", "At Ba1, Ba2, Ba3 and Rh, a coarser mesh of k-points may change the gradient by up to a quarter, or by 0.04 × 10²¹ V/m² where it is small.", "Where the asymmetry is near 1, Vzz's sign and axis say little.", "The remaining notes are on the crystal's structure and ground state.", "The magnetic order is undecided, since no order with opposed spins was tried. DFT often gives a metal weak moments that the real one lacks, so this one's may not be real."]}, "run_times": {"this_property": ["r²SCAN+rVV10 single point with electric field gradients (11 atoms, 420 k-points, spin-polarised): 8.1 min on 16 vCPUs (Intel Xeon).", "r²SCAN+rVV10 single point with electric field gradients on a coarser k-mesh as a check (11 atoms, 192 k-points, spin-polarised): 3.0 min on 16 vCPUs (Intel Xeon).", "Together these used 2.9 vCPU-hours."]}}